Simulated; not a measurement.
{"formula": "NaRa4Bi3O12", "space_group": "Im-3m", "property": "electric field gradients and quadrupole couplings", "method": {"name": "r²SCAN", "program": "dft", "known_error": "In our tests on 74 crystals, 83 quadrupole couplings of various elements lay typically 10% from the measured ones, and within 25% four times in five, though small ones can be far off."}, "notes": ["The gradients are for atoms at rest. Vzz is the tensor's principal value of largest size. A coupling is the size of eQVzz/h, for the isotope's tabulated quadrupole moment Q (Stone, IAEA, INDC(NDS)-0833, 2021, and for Bi arXiv:2503.19488). A site's number counts its element's sites in the structure's order. The gradients are calculated with harder PAW data than usual, which can change the gradients at elements other than Bi by about a tenth.", "Spin–orbit coupling is left out, which can move the gradients at and beside Bi. In our tests it moved some heavy elements' by next to nothing, and Bi's in Bi₂Se₃ by over half.", "The remaining notes are on the crystal's structure and ground state.", "Nearly all the compounds of Ra from which the hull is built are copies of like elements' compounds, so a missing competing phase is likelier than usual."], "structure": {"cell": {"a": 8.665}, "sites": [["Na", "2a", 0, 0, 0], ["Ra", "8c", 0.25, 0.25, 0.25], ["Bi", "6b", 0, 0.5, 0.5], ["O", "12d", 0.25, 0, 0.5], ["O", "12e", 0.2684, 0, 0]], "relaxed_in": "r²SCAN", "starting_structure": "a guess, made by putting other elements into another crystal's structure, with its cell estimated from like compounds, by learned potentials and a fit to DFT's volumes"}, "values": {"sites": {"Na": {"Vzz_1e21_V_per_m2": 0.0}, "Ra": {"Vzz_1e21_V_per_m2": -0.63, "asymmetry": 0.0}, "Bi": {"Vzz_1e21_V_per_m2": -57.2, "asymmetry": 0.0, "Vzz_axis": "along ⟨100⟩ (towards a neighbouring O)", "isotope": "209Bi", "quadrupole_coupling_size_MHz": 584, "highest_NQR_line_MHz": 97.3}, "O1": {"Vzz_1e21_V_per_m2": 12.2, "asymmetry": 0.0, "isotope": "17O", "quadrupole_coupling_size_MHz": 7.57, "highest_NQR_line_MHz": 2.27}, "O2": {"Vzz_1e21_V_per_m2": 15.0, "asymmetry": 0.0, "isotope": "17O", "quadrupole_coupling_size_MHz": 9.28, "highest_NQR_line_MHz": 2.78}}}, "ground_state": {"method": "r²SCAN", "program": "dft", "energy_above_hull_meV_per_atom": 0, "magnetic_order": "none"}, "notes_on_the_results": {"notes": ["Among the atoms of Bi, Vzz lies along 3 different directions.", "By Löwdin's projections, Bi's p orbital along the axis of Vzz holds 0.57 electrons, and the two across it 0.56 each on average. These counts move charge from anions to cations, so they compare only between sites with like neighbours, and to about 0.03 electron. In our tests an imbalance of under 0.2 electron followed the gradient poorly.", "The remaining notes are on the crystal's structure and ground state.", "At its size, the gap in r²SCAN is typically 20 to 40% too narrow, by our tests, and can be under half the real one."]}, "run_times": {"this_property": ["r²SCAN single point with electric field gradients (20 atoms, 5×5×5 k-mesh, 800 eV cutoff): 23 s on 4 vCPUs (Intel Xeon).", "r²SCAN single point (20 atoms, 5×5×5 k-mesh): 36 s on 4 vCPUs (Intel Xeon).", "Together these used 3.9 vCPU-minutes."]}}